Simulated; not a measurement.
{"formula": "Zr2Co5ZnB2", "space_group": "P4/mbm", "property": "orbital make-up of the electronic states", "method": {"name": "r²SCAN, with Löwdin's projections of the states", "program": "our DFT code", "known_error": "In our tests on 61 crystals, our DFT code and VASP agreed within 0.05 eV on a centre and 1 point on a share nine times in ten, but another choice of orbitals often changes a share by 10 to 60% of itself, and typically moves a centre by 0.1 eV, or by 0.3 for an early metal's d and 0.7 for a metal's p."}, "notes": ["Our DFT code projects the states on free atoms' orbitals, made orthogonal by Löwdin's method, and our own script averages over energy, so counts and shares are approximate.", "A shell's centre is the mean energy of the middle 80% of its filled states, over all its element's atoms, and its marks are the means around their 10% and 90% points. Its count includes its share of the bonds, so a formally empty shell has one too.", "In our tests against measurement (in arXiv:1505.05245 and arXiv:2007.11150), r²SCAN put the d states of Zn and Cd 1.6 to 3.2 eV too high.", "Energies are from the Fermi level, and states are counted down to −12 eV, or −17 for Zr 4d, Zn 3d and B 2p. A shell may have gaps between its marks, so its centre is a mean and needn't be a level. Weight in a distant band can pull a mark far out, and the centre too.", "Densities of states are of both spins, and are converged to about 5%, except beside narrow peaks and in dips. Those at the Fermi level are averaged over about 0.1 eV, so beside a steep edge they take in its tail.", "The rest of the states lies in shells that aren't named, such as most elements' outer s, or in no orbital, as between the atoms. Most metals' empty p shells aren't projected on, so their neighbours' counts and shares take in part of that weight.", "The remaining notes are on the crystal's structure and ground state.", "r²SCAN puts the magnetic metals Cr, Fe and Co too low in energy beside many of their compounds, so one that has been made can seem unstable, most of all where that element is among its competing phases.", "r²SCAN can give a metal moments that are too large, or that the real one lacks, and can choose the wrong order."], "structure": {"cell": {"a": 8.703, "c": 3.035}, "sites": [["Zr", "4g", 0.1773, 0.6773, 0], ["Co", "2c", 0, 0.5, 0.5], ["Co", "8j", 0.0683, 0.2248, 0.5], ["Zn", "2a", 0, 0, 0], ["B", "4g", 0.3818, 0.8818, 0]], "relaxed_in": "r²SCAN", "starting_structure": "a calculated one from the Alexandria database"}, "values": {"filled_shells": {"Zr 4d": {"electrons_per_atom": 3.2, "centre_eV": -3.15, "lower_mark_eV": -6.5, "upper_mark_eV": -1.1}, "Co 3d": {"electrons_per_atom": 7.9, "centre_eV": -2.35, "lower_mark_eV": -4.4, "upper_mark_eV": -1.1}, "Zn 3d": {"electrons_per_atom": 9.9, "centre_eV": -7.16, "lower_mark_eV": -7.4, "upper_mark_eV": -6.8}, "B 2p": {"electrons_per_atom": 2.7, "centre_eV": -4.33, "lower_mark_eV": -6.6, "upper_mark_eV": -1.7}}, "states_at_the_fermi_level_per_eV_per_atom": 0.24, "mean_states_per_eV_per_atom_in_ranges_from_the_fermi_level": {"−1.5 to 0 eV": 0.82, "−0.3 to 0 eV": 0.2, "0 to 0.3 eV": 0.45, "0 to 1.5 eV": 0.77}, "shares_at_the_fermi_level_percent": {"Co 3d": 62, "Zr 4d": 17, "B 2p": 7, "Zn 3d": 1, "the rest": 13}, "states_at_the_fermi_level_per_eV_per_atom_of_its_element": {"Zr 4d": 0.2, "Co 3d": 0.3, "Zn 3d": 0.014, "B 2p": 0.088}}, "ground_state": {"method": "r²SCAN", "program": "our DFT code", "energy_above_hull_meV_per_atom": 31, "magnetic_order": "antiferromagnetic"}, "notes_on_the_results": {"notes": ["Within 1.5 eV of the Fermi level the density of states, per eV and atom and averaged over about 0.1 eV, is highest (1.84) at −1.35 eV. Within 1.5 eV of the Fermi level it is lowest (0.19) at −0.15 eV."]}, "run_times": {"this_property": ["Our DFT code, r²SCAN single point with density of states (20 atoms, 192 k-points, 1,408-point k-mesh for the density of states, spin-polarised): 2.4 min on 16 vCPUs (AMD EPYC)."]}}